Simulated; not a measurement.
{"formula": "LiV2O5", "space_group": "Pmn2_1", "property": "altermagnetism and spin splitting", "method": {"name": "r²SCAN+U (U = 1 eV on V)", "program": "dft", "known_error": "Its classing of a given order agreed with a second analysis for all 137 antiferromagnets in our tests, so it is as sure as the calculated order and structure."}, "notes": ["The remaining notes are on the crystal's structure and ground state.", "r²SCAN+U can choose the wrong magnetic order, or give one to a crystal that really has none.", "A U can give moments to a compound with one d electron that really has none, as it does the metal SrVO₃, and VO₂, whose ions really pair."], "caution": "The crystal's structure or ground state is in some doubt; see the notes after the results.", "structure": {"cell": {"a": 3.522, "b": 4.712, "c": 11.373}, "sites": [["Li", "2a", 0, 0.1918, 0], ["V", "2a", 0, 0.3599, 0.4009], ["V", "2a", 0, 0.416, 0.7009], ["O", "2a", 0, 0.0205, 0.4277], ["O", "2a", 0, 0.0791, 0.6944], ["O", "2a", 0, 0.4593, 0.2311], ["O", "2a", 0, 0.4949, 0.8761], ["O", "2a", 0, 0.5257, 0.5536]], "relaxed_in": "r²SCAN+U (U = 1 eV on V)", "starting_structure": "a calculated one from the Materials Project"}, "values": {"is_altermagnet": false, "largest_spin_moment_within_a_sphere_μB": 0.64, "best_other_order_less_best_altermagnet_meV_per_magnetic_atom": -19}, "ground_state": {"method": "r²SCAN+U", "program": "dft", "energy_above_hull_meV_per_atom": 52, "magnetic_order": "antiferromagnetic"}, "notes_on_the_results": {"notes": ["In the calculated order, spins are opposed in all of the V1–V1 pairs at 3.52 Å and in all at 4.71 Å. An element's sites are numbered as they come in the structure. The real crystal's pattern can be another.", "It isn't an altermagnet, since a translation takes one spin's atoms to the other's, which makes the two spins' bands the same at every k-point. Of the orders that were searched, the best altermagnet lies 19 meV per magnetic atom higher. That compares the best order of each sort on the structure and k-points of the search's rougher runs, and so leaves out what each gains by relaxing.", "The remaining notes are on the crystal's structure and ground state.", "The crystal lies 52 meV per atom above another structure of this formula, one from the Materials Project in space group Pnma."]}}